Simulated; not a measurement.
{"formula": "BaY2S4", "space_group": "Pnma", "property": "core-level binding energy in X-ray photoemission", "of": {"line": "Ba 3d5/2"}, "method": {"name": "HSE06 without the valence electrons' spin–orbit coupling, with a core electron taken out of one atom in a supercell of 84 atoms, and the valence electrons relaxed (ΔSCF)", "program": "dft", "known_error": "In our tests without moments, this calculation in HSE06 put 15 measured lines of elements past Ti too low by 0.4 to 2.8 eV, and in our runs it put the 3d lines of Ba and Cs about 5 eV below estimates that add r²SCAN's shift to the metal's measured line, so only differences between one element's crystals should be set against measurements."}, "notes": ["The hole leaves the supercell charged. The DFT code adds 0.29 eV for its periodic images, with the electrons' permittivity of 5.3 to 5.6 that it gives in r²SCAN.", "Counted from the valence band's top, an energy tells as much of that top as of the atom's charge, and a spectrum that is counted from the Fermi level would lie higher.", "The energies are the calculation's own, with no measured line to set their scale. In the supercell, the DFT code's search for a lower state of the electrons was off. Satellites, vibrations and surfaces are left out.", "The remaining notes are on the crystal's structure and ground state.", "The gap in r²SCAN+rVV10 is typically 20 to 30% too narrow, by our tests."], "values": {"binding_energy_from_the_valence_band_top_eV": 774.59, "counted_from": "the valence band's top"}, "structure": {"cell": {"a": 12.217, "b": 4.031, "c": 14.492}, "sites": [["Ba", "4c", 0.2424, 0.25, 0.1618], ["Y", "4c", 0.0678, 0.25, 0.3916], ["Y", "4c", 0.0788, 0.25, 0.8984], ["S", "4c", 0.0818, 0.25, 0.5774], ["S", "4c", 0.2925, 0.25, 0.8358], ["S", "4c", 0.3748, 0.25, 0.5234], ["S", "4c", 0.478, 0.25, 0.283]], "relaxed_in": "r²SCAN+rVV10", "starting_structure": "a calculated one from the Materials Project"}, "ground_state": {"method": "r²SCAN+rVV10", "program": "dft", "energy_above_hull_meV_per_atom": 0, "magnetic_order": "none"}, "notes_on_the_results": {"notes": ["The same calculation in plain r²SCAN gives 777.84 eV. Part of that difference is the core's own, and alike in all of the element's crystals."]}, "run_times": {"this_property": ["HSE06 single point (28 atoms, 6 k-points): 22 s on 16 vCPUs (AMD EPYC).", "r²SCAN DFPT permittivity and Born charges with their ground state (28 atoms, 24 k-points, further k-points of its own for the field's response): 65 s on 16 vCPUs (AMD EPYC).", "pydefect, image-charge correction: 3 s on 4 vCPUs (AMD EPYC).", "HSE06 ΔSCF core-level binding energy from a ground state and a spin-polarised core-hole run (84 atoms, 2 k-points): 22 min on 32 vCPUs (Intel Xeon).", "r²SCAN+rVV10 single point (28 atoms, 6 k-points): 12 s on 4 vCPUs (AMD EPYC).", "r²SCAN single point (28 atoms, 6 k-points): 10 s on 4 vCPUs (AMD EPYC).", "r²SCAN ΔSCF core-level binding energy from a ground state and a spin-polarised core-hole run (84 atoms, 2 k-points): 87 s on 16 vCPUs (AMD EPYC).", "Together these used 12 vCPU-hours."]}}